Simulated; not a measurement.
{"material": "amorphous Mg₀.₉Ta₀.₁O₀.₇N₀.₃ on InGaAs₂", "family": "amorphous insulators on silicon, germanium and other cubic channels", "design": {"channel": "InGaAs2", "host": "Mg", "guest": "Ta", "share": 0.1, "nitrogen": 0.3}, "what": "band alignment of amorphous Mg₀.₉Ta₀.₁O₀.₇N₀.₃ and InGaAs₂(001), as the mean of 10 stacks", "method": "A stack is periodic, with two abrupt interfaces on InGaAs₂(001), and has no native oxide, interlayer, hydrogen or fixed charge. Both of the channel's faces end in Ga and In. The insulator has just enough extra anions to take the electrons of the faces' cut bonds. The channel is an unstrained, ordered cell of eight atoms, and not a random alloy. The insulator was melted and quenched between the faces by the learned potential PET-MAD, with every mass set to 25 u, under restraints that keep the channel whole, its back bonds free of anions, the anions apart and the film unpolarised. Then r²SCAN relaxed it for up to about eight steps at one k-point, with the channel's inner planes held, and lined up the two sides by the potentials at their atoms. The insulator's edges are medians over 6 cells of the glass alone, which PET-MAD quenched and r²SCAN relaxed. They are from PBE0 with 1/ε∞ of exact exchange, in one snapshot of PET-MAD's zero-point and 300 K vibrations. The channel's edges are HSE06's at r²SCAN's lattice, with the valence edge raised as spin–orbit coupling raises r²SCAN's. The code is our DFT code, but for the channel's lattice and spin–orbit shift and the glass's ε∞, which are VASP's. The optical permittivity is from r²SCAN in VASP.", "check_against_measurements": {"summary": "This method failed its check, against internal photoemission from one group on 12 channels and photoemission from seven groups on silicon. Between channels, a change in the insulator's conduction edge over the channel's valence edge was 0.68 eV off (root mean square), where 0.5 was allowed and predicting no change gives 0.70. A change of insulator was 0.69 eV off for electrons, against 0.64, and 0.87 for holes, against 0.92. Without silica, both were about twice as far off as predicting no change. Against internal photoemission, the conduction edges of insulators other than silica lay 0.5 eV too low on silicon, on average, and 0.5 eV too high on germanium. Barriers for holes were 0.7 eV too high on average, and Al₂O₃'s and HfO₂'s on silicon 0.9 to 2.3 eV too high. Nine of the alloy channels weren't compared, SiGe among them. The channel's gap, which the barrier for electrons subtracts, is unchecked, as are the density, the permittivity and the bonds.", "properties": {}}, "caveats": ["The potential feels no long-range field, and it sets where the ions near the interface end up, and so the interface's dipole. Melting eight pairs again in r²SCAN moved their mean barriers by up to 0.7 eV, and the standard errors leave that out.", "A stack has a gap if r²SCAN gives it over 0.3 eV at its one k-point. The others are averaged in, and the mean is unsound if they are the majority.", "By our own rule, a cell is partly crystallised if its cations' strongest Bragg peak is over half a perfect crystal's. Glassy ones have 0.15 to 0.4 of it, and some lie between.", "The hybrid's gaps of these glasses can miss those of real films by about 2 eV either way. Silica's is 9.9 eV against a measured 8.9 (Afanas'ev and Stesmans, 2000)."], "percent_of_stacks_with_a_gap": 90.0, "channel_gap_ev": 0.52, "values": {"electron_barrier_ev": 1.885, "hole_barrier_ev": 1.733, "insulator_gap_ev": 4.138, "density_g_cm3": 3.796, "optical_permittivity": 3.619}, "standard_errors_of_sampling": {"electron_barrier_ev": 0.126, "hole_barrier_ev": 0.117, "insulator_gap_ev": 0.113, "density_g_cm3": 0.052, "optical_permittivity": 0.041}, "standard_deviation_between_stacks_ev": 0.272, "with_the_glass_edges_from": {"r2scan": {"electron_barrier_ev": 1.444, "hole_barrier_ev": 0.627}, "hse06": {"electron_barrier_ev": 1.548, "hole_barrier_ev": 1.226}, "dielectric_dependent_pbe0_at_rest": {"electron_barrier_ev": 1.948, "hole_barrier_ev": 1.792}}, "partly_crystallised_but_counted_with_the_rest": {"stacks": "0 of 10", "cells_of_the_glass": "1 of 6"}, "definitions": "The barrier for holes is the channel's valence edge less the insulator's, and that for electrons is the insulator's conduction edge less the channel's. By our own rule, the glass's valence edge passes over one filled level for every 20 anions, which in oxides usually puts it 0.2 to 0.7 eV under the highest, and with nitrogen can put it further. Its conduction edge passes over up to as many empty levels that are spread over fewer than ten atoms.", "run_times": ["r²SCAN and HSE06 on the channel's crystal in our DFT code (8 atoms): 279 s on 16 vCPUs (AMD EPYC).", "melt, quench and vibrations of the glass with PET-MAD, 6 runs (140 atoms): 1,659 to 4,506 s each on 4 vCPUs (AMD EPYC, Intel Xeon).", "r²SCAN relaxation of the glass in our DFT code, 6 runs (140 atoms): 149 to 463 s each on 16 vCPUs (AMD EPYC, Intel Xeon).", "levels of the glass in our DFT code, once with HSE06 and twice with dielectric-dependent PBE0, 6 runs (140 atoms): 396 to 1,969 s each on 16 vCPUs (AMD EPYC, Intel Xeon).", "melt and quench of the insulator on the channel with PET-MAD, 10 runs (280 atoms): 936 to 1,945 s each on 16 vCPUs (AMD EPYC, Intel Xeon).", "r²SCAN relaxation of the stack in our DFT code, 10 runs (280 atoms): 390 to 1,287 s each on 16 vCPUs (AMD EPYC, Intel Xeon)."]}